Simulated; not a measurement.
{"reaction": "TiCl4 → TiCl3 + Cl", "what": "Loss of Cl from titanium tetrachloride as a radical, in the gas", "about": "Each species is calculated as one uncharged molecule in vacuum, in its lowest form found, whatever its form in a real solid, liquid or vapour. Molecules are chosen to fill series, and some have never been made.", "series": ["Loss of Cl from MCl4 as a radical, in the gas", "Loss of X from TiCl3X as a radical, in the gas", "Loss of X from TiX4 as a radical, in the gas", "Loss of Cl from TiCl3Z as a radical, in the gas", "Loss of Cl from TiClZ3 as a radical, in the gas", "Loss of Cl from TiClₙ(OH)₄₋ₙ as a radical, in the gas", "Loss of Cl from TiClₙF₄₋ₙ as a radical, in the gas", "Loss of Cl from TiClₙ(OMe)₄₋ₙ as a radical, in the gas", "Loss of Cl from TiClₙ(NH2)₄₋ₙ as a radical, in the gas", "Loss of Cl from TiClₙ(NMe2)₄₋ₙ as a radical, in the gas", "Loss of Cl from TiClₙ(OiPr)₄₋ₙ as a radical, in the gas", "Loss of Cl from TiClₙCp₄₋ₙ as a radical, in the gas", "Loss of Cl from TiClₙ as a radical, in the gas"], "method": {"program": "The DFT code, in Gaussian basis sets, with all electrons and scalar relativity (X2C).", "structures": "Shapes, conformers and spins were searched with the learned potential OrbMol-v2. The lowest few of each spin were then relaxed in PBE0-D3(BJ), which also gave the harmonic vibrations. That used x2c-TZVPPall on C and H, and the energies' basis on other atoms.", "energies": "Single points on those structures, each with a search for lower electronic states, in x2c-TZVPPall (quadruple zeta from K on) with added diffuse functions, and with no counterpoise correction. Open shells are unrestricted, and so is a singlet where that lowers it. Each species has the spin that is lowest in ωB97M-V, which is the main method. ωB97M(2) is a double hybrid. Its second-order term can fail badly for a partly filled d shell, above all in the first row.", "CCSD(T)": "On restricted Hartree–Fock orbitals, in x2c-TZVPPall, plus MP2's change on going to x2c-QZVPPall with added diffuse functions. Hf to Hg instead have cc-pwCVTZ-PP and cc-pwCVQZ-PP, with core potentials. The valence is correlated, with any shells just under it, and the rest is frozen. It isn't extrapolated to a complete basis.", "thermal_terms": "An ideal gas at 1 bar, of rigid rotors with PBE0-D3(BJ)'s unscaled harmonic vibrations. The entropy of modes under about 100 cm⁻¹ is damped by Grimme's formula. Only one conformer counts, so entropies and free energies of floppy molecules are rough. All the methods share these terms, and the spin–orbit shift.", "charges_and_bond_orders": "Intrinsic charges and spin populations come from the DFT code's own form of intrinsic atomic orbitals, and bond orders are Wiberg–Mayer indices in similar orbitals.", "spin_orbit_coupling": "Only degenerate radicals' first-order lowering is counted, from their PBE0 orbitals, or for a free atom from the DFT code's built-in PBE atom."}, "check_against_measurements": "On 30 measured transition metals' bond enthalpies (nearly all to F, Cl or methyl, and none of them to Zr or Hf), ωB97M-V is off by a mean of 18 kJ/mol (4.8%), and passes the marks that were set beforehand. Its changes between like molecules are 23% off, and 47 of the 49 clear ones have the right sign. The other methods' mean errors are PBE0-D3(BJ) 3.7%, r²SCAN-D4 6.2%, ωB97M(2) 5.3%, CCSD(T) 3.8% on 25. CCSD(T)'s leaves out 1 case with a free Cu atom or opposed spins, withheld by a rule made after this check showed that such values can be far off.", "check_of_the_search": "Of 139 random reactions that were searched again, with 2.5 times the effort and other random starts, 0 of 263 species and 2 of 32 saddles came out over 4 kJ/mol lower. The largest fall in a barrier was 41 kJ/mol (13%). The reaction enthalpies moved by a mean of 0.1 kJ/mol (0.04%). That leaves out 1 whose repeat hadn't ended.", "doubts": ["Some of these results are doubtful; see the notes after them."], "products_less_reactants": {"enthalpy_at_298_K_kJ_per_mol": {"ωB97M-V": 351.7, "PBE0-D3(BJ)": 369.1, "r²SCAN-D4": 404.5, "ωB97M(2)": 377.9, "CCSD(T)": 374.2}, "agreement": "The 5 values agree on its sign. They span 53 kJ/mol, or 15% of ωB97M-V's.", "its_parts_kJ_per_mol": {"ωB97M-V electronic energy": 358.1, "spin–orbit shift": -3.7, "PBE0-D3(BJ) zero-point energy": -5.4, "heating to 298 K": 2.7}, "PBE0-D3(BJ)_entropy_at_298_K_J_per_mol_K": 148, "ωB97M-V_Gibbs_energy_at_1_bar_kJ_per_mol": {"298 K": 308, "500 K": 278, "700 K": 249}, "D3(BJ)_dispersion's_part_of_PBE0's_value_kJ_per_mol": 8.9}, "the_broken_bond_in_PBE0-D3(BJ)": {"ligand": "Cl", "distances_Å": {"Ti–Cl": 2.163}, "bond_order": 1.08, "relaxed_force_constant_N_per_m": 269, "ligand's_intrinsic_charge_e": -0.29, "ligand's_Bader_charge_e": -0.52, "electronic_energy_to_part_the_unrelaxed_fragments_kJ_per_mol": 406, "their_relaxation_afterwards_kJ_per_mol": {"the rest": -30, "the ligand": 0}}, "ceilings_on_the_rate": {"method": "A rough ceiling, as no path was searched: the equilibrium constant, times the rate at which the two products would rejoin if every collision of hard spheres 5 Å across did so, and at most kT/h. A barrier to rejoining, a change of spin or the need to line up makes the real rate lower, perhaps by powers of ten. It's the forward rate alone, in the high-pressure limit, so a small molecule at a reactor's pressure can be far slower, and a surface far faster. The rates aren't checked against measurements, and an error of 10 kJ/mol changes one 8-fold at 300 °C. The methods share their entropies, whose error can be tenfold too, and isn't in the spread.", "200 °C": {"log10_of_the_rate_per_s": {"ωB97M-V": -21.3, "PBE0-D3(BJ)": -23.2, "r²SCAN-D4": -27.1, "ωB97M(2)": -24.2, "CCSD(T)": -23.8}, "spread_across_methods_in_powers_of_ten": 5.8, "in_ωB97M-V": {"set_by": "the products' parting", "ΔH_kJ_per_mol": 352, "log10_of_the_prefactor_of_exp(−ΔH/RT)_per_s": 17.5}}, "300 °C": {"log10_of_the_rate_per_s": {"ωB97M-V": -14.6, "PBE0-D3(BJ)": -16.1, "r²SCAN-D4": -19.4, "ωB97M(2)": -17.0, "CCSD(T)": -16.6}, "spread_across_methods_in_powers_of_ten": 4.8, "in_ωB97M-V": {"set_by": "the products' parting", "ΔH_kJ_per_mol": 352, "log10_of_the_prefactor_of_exp(−ΔH/RT)_per_s": 17.5}}, "400 °C": {"log10_of_the_rate_per_s": {"ωB97M-V": -9.8, "PBE0-D3(BJ)": -11.2, "r²SCAN-D4": -13.9, "ωB97M(2)": -11.9, "CCSD(T)": -11.6}, "spread_across_methods_in_powers_of_ten": 4.1, "in_ωB97M-V": {"set_by": "the products' parting", "ΔH_kJ_per_mol": 352, "log10_of_the_prefactor_of_exp(−ΔH/RT)_per_s": 17.4}}}, "species": [{"species": "TiCl4", "name": "titanium tetrachloride", "formula": "Cl4Ti", "spin": "singlet", "starts_relaxed": {"by the learned potential": 16, "by DFT, until clearly higher": 3}, "in_PBE0-D3(BJ)": {"bonds_to_the_centre": [{"ligand": "Cl", "count": 4, "distances_Å": {"Ti–Cl": 2.163}, "bond_order": 1.08, "relaxed_force_constant_N_per_m": 269, "ligand's_intrinsic_charge_e": -0.29}], "angles_degrees": {"Cl–Ti–Cl": [109]}, "centre's_charge_e": {"intrinsic": 1.18, "Bader": 2.06}, "dipole_moment_D": 0.0, "highest_filled_level_eV": -9.63, "orbital_gap_eV": 5.93, "zero_point_energy_kJ_per_mol": 15.2, "entropy_at_298_K_J_per_mol_K": 351, "strongest_harmonic_infrared_bands_[cm⁻¹,km/mol]": [[509, 438]], "atoms_Å": "Ti 0.000 0.000 0.000; Cl 1.561 -1.172 -0.932; Cl 0.659 2.050 0.199; Cl -0.437 -0.809 1.957; Cl -1.782 -0.070 -1.223"}}, {"species": "TiCl3", "name": "titanium trichloride", "formula": "Cl3Ti", "spin": "doublet", "⟨S²⟩_in_ωB97M-V": 0.753, "starts_relaxed": {"by the learned potential": 16, "by DFT, until clearly higher": 5}, "in_PBE0-D3(BJ)": {"bonds_to_the_centre": [{"ligand": "Cl", "count": 3, "distances_Å": {"Ti–Cl": 2.19}, "bond_order": 0.99, "relaxed_force_constant_N_per_m": 248, "ligand's_intrinsic_charge_e": -0.4}], "angles_degrees": {"Cl–Ti–Cl": [120]}, "centre's_charge_e": {"intrinsic": 1.18, "Bader": 1.81}, "centre's_intrinsic_spin_population": 1.08, "dipole_moment_D": 0.0, "highest_filled_level_eV": -7.67, "orbital_gap_eV": 4.49, "zero_point_energy_kJ_per_mol": 9.9, "entropy_at_298_K_J_per_mol_K": 333, "strongest_harmonic_infrared_bands_[cm⁻¹,km/mol]": [[503, 340]], "atoms_Å": "Ti 0.000 0.000 0.000; Cl 0.498 -2.129 0.122; Cl -1.982 0.623 -0.694; Cl 1.484 1.506 0.572"}}, {"species": "Cl", "name": "chlorine atom", "formula": "Cl", "smiles": "[Cl]", "spin": "doublet", "⟨S²⟩_in_ωB97M-V": 0.752}], "notes_on_the_results": {"doubts": ["ωB97M-V is 6% from this reaction's measured enthalpy, which is 376 kJ/mol by the data of Hildenbrand, J. Phys. Chem. A 113, 1472 (2009), abstract; McBride, Zehe and Gordon, NASA/TP-2002-211556, Table B1. Either may be at fault."]}, "run_times": ["search over shapes, conformers and spins, with the learned potential OrbMol-v2, 2 runs (4 to 5 atoms): 17 s each on 4 vCPUs (AMD EPYC).", "PBE0-D3(BJ) relaxations and vibrations, in the DFT code, 3 runs (1 to 5 atoms): 5 to 280 s each on 4 vCPUs (AMD EPYC, Intel Xeon).", "single points in four functionals, with PBE0's charges and bond orders, in the DFT code, 3 runs (1 to 5 atoms): 7 to 59 s each on 4 vCPUs (AMD EPYC, Intel Xeon).", "CCSD(T) in a triple-zeta basis, and MP2 in a quadruple-zeta one, in the DFT code, 2 runs (4 to 5 atoms): 25 to 104 s each on 8 vCPUs (AMD EPYC).", "CCSD(T) in a triple-zeta basis, and MP2 in a quadruple-zeta one, in the DFT code (1 atoms): 4 s on 4 vCPUs (AMD EPYC).", "PBE0-D3(BJ) single points of the two unrelaxed fragments, in the DFT code (4 atoms): 7 s on 4 vCPUs (AMD EPYC)."]}